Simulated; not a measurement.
{"formula": "TaO2", "space_group": "I4_1/a", "property": "dielectric response", "method": {"name": "r²SCAN perturbation theory, at 0 K", "program": "dft"}, "notes": ["In our tests on crystals that have gaps under 1.5 eV and no Pb or Bi, the electronic permittivity was up to 40% off.", "The indices and the reflectance, at normal incidence, hold well below the gap and above the vibrations, and the polarisability is by Clausius and Mossotti's relation. A single permittivity is a mean over directions, and the single index and the reflectance follow from the mean electronic permittivity. The principal indices are listed lowest first, and the birefringence is their spread.", "Tensors have x along a and y in the plane of a and b, and a Born tensor is that of the atom at its site's listed position, with a row for each direction of the field. An element's sites are numbered in the structure's order.", "The listed frequencies are harmonic, at Γ and transverse, with each degenerate set given once. Stability away from Γ wasn't calculated.", "The values leave out spin–orbit coupling."], "caution": "Some of these results are doubtful; see the notes after them.", "values": {"static_permittivity": 25.9, "electronic_permittivity": 10.6, "ionic_permittivity": 15.4, "refractive_index": 3.25, "principal_refractive_indices": [3.213, 3.269, 3.269], "birefringence": 0.056, "reflectance_below_the_gap": 0.28, "electronic_polarisability_Å3_per_formula_unit": 6.35, "static_permittivity_tensor": [[29.2, 0, 0], [0, 29.2, 0], [0, 0, 19.4]], "electronic_permittivity_tensor": [[10.7, 0, 0], [0, 10.7, 0], [0, 0, 10.3]], "born_charges_e": [{"site": "Ta", "mean": 4.84, "tensor": [[5.32, 2.63, 0.55], [2.52, 5.39, -0.86], [1.43, -0.73, 3.79]]}, {"site": "O1", "mean": -2.85, "tensor": [[-2.55, 1.26, -0.38], [1.35, -2.57, 0.26], [1.07, -0.68, -3.44]]}, {"site": "O2", "mean": -1.98, "tensor": [[-2.63, 1.39, 1.29], [1.41, -2.96, -1.05], [0.06, 0.15, -0.35]]}], "infrared_active_frequencies_cm-1": [62, 86, 202, 212, 237, 276, 292, 300, 337, 384, 458, 458, 588, 593, 731, 732], "permittivity_that_each_adds": [0.0, 0.09, 7.45, 0.0, 1.34, 0.05, 1.1, 0.27, 2.18, 0.02, 0.05, 0.21, 0.22, 2.12, 0.19, 0.09], "other_optical_frequencies_cm-1": [56, 105, 125, 128, 133, 134, 156, 156, 157, 204, 225, 247, 250, 266, 273, 277, 278, 280, 323, 409, 436, 441, 442, 445, 468, 470, 471, 474, 585, 602, 603, 606, 673, 734, 754, 778], "highest_polar_longitudinal_frequency_cm-1": 755}, "structure": {"origin_choice": 2, "cell": {"a": 9.696, "c": 5.95}, "sites": [["Ta", "16f", 0.0107, 0.0064, 0.2749], ["O", "16f", 0.102, 0.4019, 0.0077], ["O", "16f", 0.1099, 0.3844, 0.4852]], "relaxed_in": "r²SCAN", "starting_structure": "a guess, made by putting other elements into another crystal's structure, and relaxing or resizing it with learned potentials"}, "ground_state": {"method": "r²SCAN", "program": "dft", "energy_above_hull_meV_per_atom": 40, "magnetic_order": "none"}, "notes_on_the_results": {"notes": ["The k-mesh may be coarse for the vibrations. It wasn't refined further, since a small error in their forces would change the static permittivity by under 4%.", "The least direct gap is only 0.73 eV in r²SCAN, whose gaps are usually too narrow, so the electronic permittivity and the figures that grow with it may be too large. In our tests r²SCAN's ε∞ was 7% above measurement in GaAs, but 29% in Cu₂O, whose band edge has d states.", "Of the 15.4 that the ions add to the mean permittivity, 7.45 comes from the vibration at 202 cm⁻¹ (kinetic energy 67% Ta and 33% O), 2.18 from that at 337 cm⁻¹ (80% O and 20% Ta) and 2.12 from that at 593 cm⁻¹ (96% O). The polar vibrations' mean frequency, weighted by what each adds and taken over inverse squares, is 247 cm⁻¹. That leaves out those under 202 cm⁻¹, which together add only 0.09.", "The lowest optical vibration's kinetic energy is 94% Ta, and the highest one's 99% O.", "The structure's symmetry forbids piezoelectricity.", "The remaining notes are on the crystal's structure and ground state.", "In r²SCAN, a gap as narrow as this crystal's is often half the real one, or less."], "on_the_method": {"known_error": "In our tests against measurements, in r²SCAN, electronic permittivities over 5, in transition metals' compounds, were typically 16% too high (12 crystals), and static ones from 20 to 40 were 16% off (20, mostly measured at room temperature)."}}, "run_times": {"this_property": ["r²SCAN DFPT Γ-point phonons, permittivity and Born charges with their ground state (24 atoms, 160 k-points, further k-points of its own for the field's response): 2.2 min on 16 vCPUs (AMD EPYC)."]}}